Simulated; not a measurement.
{"formula": "BaPt2S3", "space_group": "P4_12_12", "property": "point defect", "of": {"defect": "La on Ba's site"}, "method": {"name": "HSE06 supercell at one k-point, with the atoms held where r²SCAN left them after a search in PBEsol, and corrected for its size", "program": "VASP 6.6.1, with our DFT code for the band gap and the permittivities, and pydefect 0.10.1 for the correction"}, "notes": ["Charges from +1 to −1 were calculated, in a supercell of 48 atoms whose images lie 9.6 Å apart. There, at one mean-value k-point, away from Γ, VASP relaxed eleven defect structures with PBEsol, and then, with r²SCAN, the best at each charge that the defect held. A relaxation stops, often at its first step in the second functional, once it is predicted to gain under 4 meV more in the first or 8 meV in the second, and that gain is counted. One that runs out of steps may have up to 50 meV left. The size correction (after Kumagai and Oba) uses a static permittivity of 13.5 to 17.0 by axis.", "Only the nearest neighbours are listed, so longer bonds may be left out.", "A shallow level's depth isn't the hybrid's own, since the model takes its mass and permittivity from the study in r²SCAN.", "The remaining notes are on the crystal's structure and ground state.", "The gap in r²SCAN is typically 20 to 30% too narrow, by our tests."], "caution": "Some of these results are doubtful; see the notes after them.", "values": {"host_band_gap_eV": 2.07, "stable_charges": [1, 0], "transition_levels": [{"charges": "+1/0", "above_valence_band_eV": 2.02, "below_conduction_band_eV": 0.05, "kind": "shallow donor"}]}, "structure": {"cell": {"a": 6.815, "c": 12.387}, "sites": [["Ba", "4a", 0.1768, 0.1768, 0], ["Pt", "8b", 0.0062, 0.25, 0.3749], ["S", "4a", 0.7444, 0.7444, 0], ["S", "8b", 0.165, 0.256, 0.7461]], "relaxed_in": "r²SCAN", "starting_structure": "a measured one from the Crystallography Open Database"}, "ground_state": {"method": "r²SCAN", "program": "our DFT code", "energy_above_hull_meV_per_atom": 0, "magnetic_order": "none"}, "notes_on_the_results": {"notes": ["VASP then ran HSE06 on two of the defect's structures and on the perfect cell, with the atoms held. Those are the states that were stable in r²SCAN or might become so, with any other spin that lay lowest in PBEsol but that neither of the two could hold, and the hybrid hasn't tested any other charge. The valence-band top is the perfect cell's highest level, moved by r²SCAN's step from its k-point to the true top, and the gap of 2.1 eV is HSE06's by our DFT code. These values leave out spin–orbit coupling, which narrows the ground state's gap by 0.02 eV.", "As the Fermi level rises through the gap, the defect's charge goes from +1 to 0. (+1/0) is shallow: no deeper state of its electron was found, and a hydrogen-like model with a calculated band mass of 0.97 free-electron masses binds it by roughly 0.053 eV. No negative state was found to be stable in the gap.", "Counting from the valence-band top, the study from r²SCAN's energies, in the same gap, has (+1/0) shallow, about 0.053 eV from the conduction-band bottom by a hydrogen-like model.", "At a charge of +1, it has 6 S at 3.05 to 3.23 Å and 2 Pt at 3.42 to 3.45 Å, where Ba had 6 S at 3.19 to 3.52 Å and 2 Pt at 3.52 Å.", "In HSE06 some of the charge is in a band at a charge of 0, so that state is left out.", "Where La has a partly filled d or f shell, its levels are less sure, since its structures and spins come from semilocal functionals, and a hybrid too can misplace such a shell. This method can miss carriers that trap themselves on low-spin Co in its oxides, so it may miss one on Pt here, and a shallow level may in truth be deep. At a charge of −1 the extra electrons spread widely from each of the search's usual starting structures that settled in PBEsol, whose conduction band lies too low. So four distorted starting structures were relaxed again at a k-point where that band lies 0.19 eV higher. None gave a settled structure with those electrons localised in the gap. A DX centre isn't ruled out.", "These further numbers aren't settled. A state at a charge of 0 isn't counted, since some of the charge is in a band. If it is counted, then by HSE06's own states, at +1 and 0, (+1/0) lies 0.21 eV below the conduction-band bottom. The energy of so spread an electron depends on the cell. At its one k-point, the perfect crystal's lowest empty level lies 0.14 eV above the conduction-band bottom, and the electron gains up to 0.11 eV by exchange with itself.", "Another form of this crystal is 4 meV per atom lower, so this one may be unstable to a distortion that this supercell can't hold."], "on_the_method": {"known_error": "Twenty donors' levels were 0.13 eV from measured ones on average, but the eight deeper than 0.1 eV were 0.3 off and the worst 1.2."}}, "run_times": {"this_property": ["Our DFT code, r²SCAN single point (24 atoms, 16 k-points): 16 s on 4 vCPUs (AMD EPYC).", "Our DFT code, HSE06 single point with band energies (24 atoms, 32 k-points, bands at 3 k-points): 3.0 min on 32 vCPUs (AMD EPYC).", "Our DFT code, r²SCAN single point with band energies (24 atoms, 75 k-points, bands at 4 k-points): 16 s on 16 vCPUs (AMD EPYC).", "Our DFT code, r²SCAN DFPT Γ-point phonons, permittivity and Born charges with their ground state (24 atoms, 36 k-points, further k-points of its own for the field's response): 3.7 min on 16 vCPUs (AMD EPYC).", "pydefect, finite-size charge corrections, 10 runs: 2 to 3 s each on 4 vCPUs (AMD EPYC), summing to 29 s.", "Its runs, timed or not, include those on the perfect crystal, and the semilocal search for the defect's structures."]}}